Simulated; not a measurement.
{"formula": "BaIr4In6", "space_group": "I-42m", "property": "plasma frequency and Fermi velocity", "method": {"name": "r²SCAN", "program": "The DFT code and BoltzTraP2 26.3.1", "known_error": "In our tests on 28 metals, its plasma frequencies missed the measured ones by 13% in the median and were mostly too high, most of all in the magnets Fe and FeSn, at 1.7 and 2.6 times the measured."}, "notes": ["BoltzTraP2 interpolated the bands from 550 irreducible k-points. The sums over the Fermi surface are at 300 K, without spin–orbit coupling. The plasma frequency is Drude's, unscreened. All electrons are taken to have one mean free path λ, which isn't calculated. Correlations that make electrons heavier are left out."], "structure": {"cell": {"a": 7.054, "c": 9.943}, "sites": [["Ba", "2a", 0, 0, 0], ["Ir", "8i", 0.1604, 0.1604, 0.4205], ["In", "4c", 0, 0.5, 0], ["In", "8i", 0.1868, 0.1868, 0.7067]], "relaxed_in": "r²SCAN", "starting_structure": "a calculated one from the Alexandria database"}, "values": {"plasma_frequency_eV": 2.08, "rms_fermi_velocity_1e5_m_per_s": 2.45, "resistivity_times_mean_free_path_1e-16_ohm_m2": 30.8, "lowest_plasma_frequency_eV": 1.97, "highest_plasma_frequency_eV": 2.29, "resistivity_times_mean_free_path_along_best_axis_1e-16_ohm_m2": 25.5, "resistivity_times_mean_free_path_along_worst_axis_1e-16_ohm_m2": 34.4}, "ground_state": {"method": "r²SCAN", "program": "dft", "energy_above_hull_meV_per_atom": 44, "magnetic_order": "none"}, "notes_on_the_results": {"notes": ["The plasma frequency is 1.97 eV in the ab plane and 2.29 along c, with a root mean square of 2.08. On their own k-mesh, these sums have 0.62 states per eV and atom at the Fermi level.", "The resistivity times λ is 34.4 × 10⁻¹⁶ Ω m² in the ab plane and 25.5 along c, with a harmonic mean of 30.8."]}, "run_times": {"this_property": ["r²SCAN single point with band energies (11 atoms, 192 k-points, bands at 40 k-points): 35 s on 4 vCPUs (AMD EPYC).", "r²SCAN single point with band energies, 6 runs (11 atoms, 192 k-points): from 11 s (bands at 102 k-points) to 65 s (bands at 550 k-points) on 16 vCPUs (AMD EPYC), summing to 3.8 min.", "BoltzTraP2, band interpolation and Boltzmann transport, 4 runs (11 atoms, 4 bands): from 3 s (40 irreducible k-points) to 4 s (550 irreducible k-points) on 4 vCPUs (AMD EPYC), summing to 14 s.", "Together these used 64 vCPU-minutes."]}}